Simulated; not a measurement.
{"formula": "La5Mg", "space_group": "P4/mmm", "property": "plasma frequency and Fermi velocity", "method": {"name": "r²SCAN", "program": "The DFT code and BoltzTraP2 26.3.1", "known_error": "In our tests on 28 metals, its plasma frequencies missed the measured ones by 13% in the median and were mostly too high, most of all in the magnets Fe and FeSn, at 1.7 and 2.6 times the measured."}, "notes": ["BoltzTraP2 interpolated the bands from 255 irreducible k-points. The sums over the Fermi surface are at 300 K, without spin–orbit coupling. The plasma frequency is Drude's, unscreened. All electrons are taken to have one mean free path λ, which isn't calculated. Correlations that make electrons heavier are left out.", "These are the figures of the magnetic order that is given, and can change much with that order.", "The remaining notes are on the crystal's structure and ground state.", "r²SCAN can give a metal moments that are too large, or that the real one lacks, and can choose the wrong order."], "structure": {"cell": {"a": 3.835, "c": 14.832}, "sites": [["La", "1a", 0, 0, 0], ["La", "2g", 0, 0, 0.3538], ["La", "2h", 0.5, 0.5, 0.177], ["Mg", "1d", 0.5, 0.5, 0.5]], "relaxed_in": "r²SCAN", "starting_structure": "a calculated one from the Alexandria database"}, "values": {"plasma_frequency_eV": 2.95, "rms_fermi_velocity_1e5_m_per_s": 3.18, "resistivity_times_mean_free_path_1e-16_ohm_m2": 19.1, "lowest_plasma_frequency_eV": 2.25, "highest_plasma_frequency_eV": 3.24, "resistivity_times_mean_free_path_along_best_axis_1e-16_ohm_m2": 15.9, "resistivity_times_mean_free_path_along_worst_axis_1e-16_ohm_m2": 32.1}, "ground_state": {"method": "r²SCAN", "program": "dft", "energy_above_hull_meV_per_atom": 1, "magnetic_order": "antiferromagnetic"}, "notes_on_the_results": {"notes": ["The plasma frequency is 3.24 eV in the ab plane and 2.25 along c, with a root mean square of 2.95. On their own k-mesh, these sums have 1.20 states per eV and atom at the Fermi level.", "The resistivity times λ is 15.9 × 10⁻¹⁶ Ω m² in the ab plane and 32.1 along c, with a harmonic mean of 19.1."]}, "run_times": {"this_property": ["r²SCAN single point with band energies, 5 runs (6 atoms, 392 k-points, spin-polarised): from 24 s (bands at 45 k-points) to 1.9 min (bands at 320 k-points) on 16 vCPUs, summing to 4.8 min.", "BoltzTraP2, band interpolation and Boltzmann transport, 3 runs (6 atoms, 12 bands): from 3 s (45 irreducible k-points) to 6 s (255 irreducible k-points) on 4 vCPUs (AMD EPYC), summing to 13 s.", "Together these used 78 vCPU-minutes."]}}